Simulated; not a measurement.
{"formula": "Ba2Rh5B4", "space_group": "Fmmm", "property": "relaxed structure and formation energy", "method": {"name": "r²SCAN", "program": "dft", "known_error": "On alloys and other crystals with few anions or none in our tests, it missed measured formation enthalpies by 0.05 eV per atom and volumes by 1.5% on average. Its competing phases and elements may have used any of our builds. Put on one zero, their energies agreed within 0.13 meV per atom in nine of ten, but about one magnetic run in fifty ended in another state."}, "notes": ["A learned potential took the relaxation's first steps, and DFT finished it. No distortion of lower symmetry was looked for, except any that an order of spins or orbitals brings, so the crystal may be unstable against one.", "The hull is built from a list of measured and predicted phases of these elements, in the same method. Most of those were relaxed by a learned potential and then loosely by DFT, which in a few left the potential's cell as it was.", "In our tests the cohesive energies of 22 transition metals missed by 0.4 eV per atom on average, and a compound carries its elements' errors in proportion.", "The states at the Fermi level are averaged over about 0.1 eV.", "A label such as Rh1 counts that element's sites, in the structure's order.", "The formation energy is relative to bcc Ba, fcc Rh and α-rhombohedral B.", "Our list of phases has no other structure of this formula, so none was compared."], "values": {"formation_energy_eV_per_atom": -0.535, "energy_above_hull_meV_per_atom": 6, "cohesive_energy_eV_per_atom": 5.63, "band_gap_eV": 0.0, "states_at_fermi_level_per_eV_per_atom": 0.44, "unenhanced_sommerfeld_coefficient_mJ_per_K2_per_mol_of_atoms": 1.04, "density_g_per_cm3": 8.35, "volume_Å3_per_atom": 15.05, "magnetic_order": "none", "dimensions_of_bonding": 3, "is_polar": false, "nearest_neighbours_Å": {"Rh–B": 2.16, "Ba–B": 3.13}, "neighbours": {"Ba": "8 B (2 at 3.13, 4 at 3.33 and 2 at 3.46 Å), 10 Rh (4 at 3.19, 2 at 3.25 and 4 at 3.39 Å) and 3 Ba (1 at 3.28 and 2 at 3.67 Å)", "Rh1": "4 B at 2.27 Å, 4 Rh at 2.96 Å and 4 Ba at 3.25 Å", "Rh2": "4 B at 2.17 Å, 6 Rh (2 at 2.81, 2 at 2.82 and 2 at 2.96 Å) and 4 Ba at 3.39 Å", "Rh3": "4 B at 2.16 Å, 4 Rh (2 at 2.81 and 2 at 2.82 Å) and 4 Ba at 3.19 Å", "B": "5 Rh (2 at 2.16, 2 at 2.17 and 1 at 2.27 Å) and 3 Ba (1 at 3.13 and 2 at 3.33 Å)"}, "lowest_mixture_of_other_formulas": [{"formula": "Ba3Rh8B6", "space_group": "Fmmm", "share_of_atoms": 0.773, "formation_energy_eV_per_atom": -0.529, "structure_is_by_analogy": true}, {"formula": "BaRh2B2", "space_group": "I4/mmm", "share_of_atoms": 0.227, "formation_energy_eV_per_atom": -0.58, "structure_is_from": "the Materials Project"}], "energy_above_that_mixture_meV_per_atom": 6}, "structure": {"cell": {"a": 5.618, "b": 10.44, "c": 11.288}, "sites": [["Ba", "8i", 0, 0, 0.3548], ["Rh", "4a", 0, 0, 0], ["Rh", "8e", 0.25, 0.25, 0], ["Rh", "8f", 0.25, 0.25, 0.25], ["B", "16m", 0, 0.1692, 0.1257]], "relaxed_in": "r²SCAN", "before_relaxation": {"source": "a calculated one, made by putting other elements into a structure from the Materials Project or the Crystallography Open Database and relaxing it with the learned potential PET-OMat", "space_group": "Fmmm", "cell": {"a": 5.657, "b": 10.598, "c": 11.32}, "sites": [["Ba", "8i", 0, 0, 0.352], ["Rh", "4a", 0, 0, 0], ["Rh", "8e", 0.25, 0.25, 0], ["Rh", "8f", 0.25, 0.25, 0.25], ["B", "16m", 0, 0.1724, 0.1244]]}}, "notes_on_the_results": {"notes": ["The relaxed crystal is itself among the listed phases, one built by analogy with a form of Sr₂Rh₅B₄.", "No lower state came from starting with parallel or opposed spins."]}, "run_times": {"relaxation_and_ground_state": ["The learned potential PET-MAD, first guess at the structure, which DFT may not use (11 atoms): 11 s on 4 vCPUs (Intel Xeon).", "r²SCAN single point, 11 runs: from 7 s (11 atoms, 256 k-points, light settings) to 39 s (22 atoms, 120 k-points, spin-polarised, light settings) on 4 vCPUs, summing to 3.8 min.", "r²SCAN single point (22 atoms, 128 k-points, spin-polarised, light settings): 31 s on 16 vCPUs (AMD EPYC).", "r²SCAN relaxation (11 atoms, 240 k-points, 6 steps): 50 s on 4 vCPUs (Intel Xeon Platinum 8259CL).", "r²SCAN single point with band energies (11 atoms, 256 k-points, bands at 258 k-points): 52 s on 4 vCPUs (Intel Xeon Platinum 8259CL).", "Together these used 31 vCPU-minutes."]}}